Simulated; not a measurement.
{"formula": "C3H9AsN6O4", "space_group": "P-1", "property": "relaxed structure and formation energy", "method": {"name": "r²SCAN+rVV10", "program": "dft", "known_error": "On molecular and organic crystals with hydrogen in our tests, none with a Hubbard U, it put 14 formation energies 0.1 eV per atom below their measured enthalpies, and made volumes 5% too small, on average. Its competing phases and elements may have used any of our builds. Put on one zero, their energies agreed within 0.13 meV per atom in nine of ten, but about one magnetic run in fifty ended in another state."}, "notes": ["The hull is built from a list of measured and predicted phases of these elements, in the same method. Most of those were relaxed by a learned potential and then loosely by DFT, which in a few left the potential's cell as it was.", "The formation energy leaves out zero-point energy, which matters with so much hydrogen, and in our tests those of compounds rich in N–H bonds lay 0.06 to 0.19 eV per atom below their measured enthalpies.", "The cohesive energy is relative to free atoms, and not to free molecules.", "An organic compound can lie far above the hull and still keep, since its bonds change only over high barriers.", "The groups are judged by their atoms' distances, and leave out bonds to metals.", "A label such as C1 counts that element's sites, in the structure's order.", "Our list of phases has no other structure of this formula, so none was compared.", "In a crystal of molecules, the gap in r²SCAN+rVV10 was typically 35 to 45% narrower than by G₀W₀ in our tests."], "caution": "Some of these results are doubtful; see the notes after them.", "structure": {"cell": {"a": 4.651, "b": 9.163, "c": 10.312, "alpha": 82.2, "beta": 87.79, "gamma": 82}, "sites": [["C", "2i", 0.0785, 0.3313, 0.3769], ["C", "2i", 0.057, 0.8699, 0.7152], ["C", "2i", 0.2353, 0.8148, 0.5167], ["H", "2i", -0.0608, 0.9049, 0.9018], ["H", "2i", 0.1884, 0.5244, 0.4248], ["H", "2i", 0.1521, 0.7463, 0.127], ["H", "2i", 0.1469, 0.0316, 0.8192], ["H", "2i", 0.2473, 0.2673, 0.2009], ["H", "2i", 0.3083, 0.4804, 0.2739], ["H", "2i", 0.2994, 0.5672, 0.8897], ["H", "2i", 0.3949, 0.7905, 0.3342], ["H", "2i", 0.4805, 0.0666, 0.5942], ["As", "2i", 0.3662, 0.3188, 0.9367], ["O", "2i", 0.1451, 0.1925, 0.9306], ["O", "2i", 0.1847, 0.4871, 0.8699], ["O", "2i", 0.345, 0.708, 0.1724], ["O", "2i", 0.4874, 0.3212, 0.0862], ["N", "2i", 0.105, 0.2437, 0.2795], ["N", "2i", 0.0276, 0.948, 0.815], ["N", "2i", 0.0892, 0.6967, 0.5187], ["N", "2i", 0.2334, 0.4439, 0.3642], ["N", "2i", 0.2303, 0.9018, 0.6132], ["N", "2i", 0.4021, 0.8464, 0.4123]], "relaxed_in": "r²SCAN+rVV10", "before_relaxation": {"source": "a calculated one from the Materials Cloud three-dimensional crystals database, as copied in the data set Massive Atomic Diversity", "space_group": "P-1", "cell": {"a": 4.607, "b": 9.558, "c": 10.812, "alpha": 87.66, "beta": 83.56, "gamma": 88.47}, "sites": [["C", "2i", 0.0271, 0.3546, 0.3625], ["C", "2i", 0.1056, 0.8518, 0.7275], ["C", "2i", 0.2467, 0.8108, 0.5226], ["H", "2i", 0.0038, 0.8817, 0.9146], ["H", "2i", 0.1464, 0.5481, 0.4183], ["H", "2i", 0.1527, 0.753, 0.1297], ["H", "2i", 0.1646, 0.0254, 0.83], ["H", "2i", 0.1889, 0.2963, 0.1825], ["H", "2i", 0.2284, 0.5152, 0.2603], ["H", "2i", 0.3427, 0.5576, 0.8963], ["H", "2i", 0.3711, 0.7959, 0.3362], ["H", "2i", 0.498, 0.0546, 0.5959], ["As", "2i", 0.3555, 0.3201, 0.9295], ["O", "2i", 0.0995, 0.1954, 0.9231], ["O", "2i", 0.2136, 0.4775, 0.871], ["O", "2i", 0.3361, 0.7168, 0.1761], ["O", "2i", 0.4533, 0.3317, 0.0764], ["N", "2i", 0.04, 0.2713, 0.2626], ["N", "2i", 0.0881, 0.9256, 0.8295], ["N", "2i", 0.1145, 0.6855, 0.5283], ["N", "2i", 0.1646, 0.475, 0.3479], ["N", "2i", 0.2547, 0.8946, 0.6207], ["N", "2i", 0.3829, 0.8539, 0.4134]]}}, "values": {"formation_energy_eV_per_atom": -0.574, "energy_above_hull_meV_per_atom": 53, "cohesive_energy_eV_per_atom": 4.37, "band_gap_eV": 4.59, "gap_is_direct": false, "least_direct_gap_eV": 4.73, "density_g_per_cm3": 2.07, "volume_Å3_per_atom": 9.37, "magnetic_order": "none", "covalent_groups_of_non_metals_per_formula_unit": {"C3H7N6": 1, "H2AsO4": 1}, "dimensions_of_bonding": 0, "is_polar": false, "nearest_neighbours_Å": {"H–N": 1.01, "H–O": 1.01, "C–N": 1.32, "As–O": 1.66}, "neighbours": {"C1, C2 and C3": "3 N at 1.32 to 1.36 Å", "H1, H4 and H8": "1 N at 1.01 to 1.02 Å, facing 1 O at 1.89 to 1.99 Å (N–H···O 136 to 172°)", "H2": "1 N at 1.03 Å, facing 1 N at 1.96 Å (N–H···N 172°)", "H3 and H7": "1 O at 1.01 to 1.02 Å, facing 1 O at 1.53 to 1.57 Å (O–H···O 173 to 176°)", "H5": "1 N at 1.05 Å, facing 1 O at 1.67 Å (N–H···O 173°)", "H6": "1 N at 1.01 Å, facing 1 O at 2.23 Å (N–H···O 132°)", "H9": "1 N at 1.02 Å, facing 1 N at 2.02 Å (N–H···N 177°)", "As": "4 O at 1.66 to 1.73 Å [AsO₄ tetrahedron, angles 102 to 113°]", "O1 and O4": "1 H at 1.53 to 1.57 Å (bonded to another atom) and 1 As at 1.66 to 1.67 Å", "O2 and O3": "1 H at 1.01 to 1.02 Å and 1 As at 1.72 to 1.73 Å", "N1": "1 H at 1.05 Å and 2 C at 1.36 Å (C–N–C 120°)", "N2, N4 and N6": "2 H at 1.01 to 1.03 Å (115 to 120° apart) and 1 C at 1.32 to 1.33 Å", "N3 and N5": "2 C at 1.32 to 1.35 Å (116° apart)"}, "lowest_mixture_of_other_formulas": [{"formula": "NH4CH2O2N", "space_group": "Ibam", "share_of_atoms": 0.418, "formation_energy_eV_per_atom": -0.731, "structure_is_from": "the Materials Project"}, {"formula": "NH4HCO3", "space_group": "Pccn", "share_of_atoms": 0.326, "formation_energy_eV_per_atom": -0.965, "structure_is_from": "the Materials Project"}, {"formula": "N2", "space_group": "P4_2/mnm", "share_of_atoms": 0.152, "formation_energy_eV_per_atom": -0.047, "structure_is_from": "the Materials Project"}, {"formula": "C", "share_of_atoms": 0.06}, {"formula": "As", "share_of_atoms": 0.043}], "energy_above_that_mixture_meV_per_atom": 53}, "notes_on_the_results": {"notes": ["DFT reaches this structure both by itself and after a learned potential has taken the relaxation's first steps. No distortion of lower symmetry was looked for, except any that an order of spins or orbitals brings, so the crystal may be unstable against one.", "The crystal's relaxation moved far from the starting structure.", "Through its 3 N, each C shares corners with 2 C (C–N–C 116 to 120°). Through its 4 O, As shares no corner.", "The strongest bonds, judged by their lengths, form separate C₃H₇N₆ and H₂AsO₄ groups, and the shortest contact between those is H–O at 1.53 Å. That joins two of one kind of part, and not parts of different kinds. Between atoms other than H it is O–O at 2.55 Å.", "The formation energy is relative to graphite, H₂ molecules, grey As, O₂ molecules and N₂ molecules.", "No moments survive from a start with parallel spins.", "The band gap is indirect, from a point near k = (0.39, 0.27, 0.15) to Γ. The least direct gap lies at Γ. Here k is in the reciprocal axes of the conventional cell."]}, "run_times": {"relaxation_and_ground_state": ["The learned potential PET-MAD, first guess at the structure, which DFT may not use (46 atoms): 38 s on 4 vCPUs (AMD EPYC).", "r²SCAN+rVV10 single point, 2 runs (46 atoms, 20 k-points, spin-polarised): 10 to 12 s each on 16 vCPUs (AMD EPYC).", "r²SCAN+rVV10 relaxation, 5 runs (46 atoms): from 8 s (20 k-points, 2 steps) to 25 s (12 k-points, 10 steps) on 16 vCPUs (AMD EPYC), summing to 84 s.", "r²SCAN+rVV10 single point with band energies, 2 runs (46 atoms, 20 k-points): 11 s (bands at 22 k-points) and 13 s (bands at 69 k-points) on 16 vCPUs (AMD EPYC).", "Together these used 37 vCPU-minutes."]}}